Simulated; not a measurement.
{"formula": "BN", "space_group": "P6_3/mmc", "property": "Bader charges", "method": {"name": "r²SCAN+rVV10, with Bader's analysis of the density", "program": "our DFT code", "known_error": "In our tests on over 100 crystals, our DFT code's and VASP's mean charges of an element differed by 0.01 e in the median, and by about 0.3 e at most, in perchlorates, where our DFT code's match a calculation with all the electrons."}, "notes": ["A Bader charge is not an oxidation state: in a salt it's usually smaller, and in an alloy it also counts how the atoms share the space.", "Our own script averages the atoms' charges, and gives any maximum of the density on a bond between two like atoms of a non-metal or metalloid to those atoms.", "The remaining notes are on the crystal's structure and ground state.", "The gap in r²SCAN+rVV10 is typically 20 to 30% too narrow, by our tests."], "structure": {"cell": {"a": 2.499, "c": 7.005}, "sites": [["B", "2c", "1/3", "2/3", 0.25], ["N", "2b", 0, 0, 0.25]], "relaxed_in": "r²SCAN+rVV10", "starting_structure": "a calculated one from the Materials Project"}, "values": {"mean_charges_e": {"B": 2.3, "N": -2.3}, "mean_basin_volumes_Å3": {"B": 2.0, "N": 17.0}}, "ground_state": {"method": "r²SCAN+rVV10", "program": "our DFT code", "energy_above_hull_meV_per_atom": 14, "magnetic_order": "none"}, "notes_on_the_results": {"notes": ["The remaining notes are on the crystal's structure and ground state.", "The crystal lies 14 meV per atom above another structure of this formula, a measured one (COD 9008997) in space group P6_3/mmc too but with its atoms arranged differently."]}, "run_times": {"this_property": ["Our DFT code, r²SCAN+rVV10 single point with Bader charges (4 atoms, 1,350 k-points): 5 s on 4 vCPUs (AMD EPYC)."]}}